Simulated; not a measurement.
{"formula": "La2Ni7", "space_group": "P6_3/mmc", "property": "magnetocrystalline anisotropy and orbital moments", "method": {"name": "r²SCAN with spin–orbit coupling, in the projected form, by second variation, summed by tetrahedra, without the spins' canting", "program": "dft", "known_error": "On 20 ferromagnetic metals in our tests, given their measured structures and orders, it had the measured easy direction for 16 and the anisotropy constant within a factor of two for 10, but another order can reverse its sign. r²SCAN has no unique form for spins that can tilt. On 60 random magnets with small cells, in the DFT code but with smearing, older PAW data and coarser k-meshes, the spin–orbit part in its multicollinear form, which we trust less, differed from the projected form's by a median of 21%, and had the other sign for 6."}, "notes": ["The anisotropy is for 0 K, and includes the dipolar energy. We haven't tested the orbital moments against measurements.", "An element's sites are numbered as they come in the structure.", "The remaining notes are on the crystal's structure and ground state.", "r²SCAN can give a metal moments that are too large, or that the real one lacks, and can choose the wrong order."], "caution": "The crystal's structure or ground state is in some doubt; see the notes after the results.", "structure": {"cell": {"a": 4.99, "c": 24.479}, "sites": [["La", "4f", "1/3", "2/3", 0.0308], ["La", "4f", "1/3", "2/3", 0.174], ["Ni", "2a", 0, 0, 0], ["Ni", "4e", 0, 0, 0.1693], ["Ni", "4f", "1/3", "2/3", 0.6684], ["Ni", "6h", 0.833, 0.666, 0.25], ["Ni", "12k", 0.1659, 0.3318, 0.5881]], "relaxed_in": "r²SCAN", "starting_structure": "a measured one from the Crystallography Open Database"}, "values": {"anisotropy_constant_MJ_per_m3": 0.032, "anisotropy_energy_meV_per_magnetic_atom": 0.0076, "easy_axis": "c", "direction_is_clear_of_the_k_point_error": true, "spin_magnetisation_T": 0.12, "orbital_moments_μB": {"spins along c": {"La1": -0.003, "La2": -0.005, "Ni1": 0.005, "Ni2": 0.016, "Ni3": 0.015, "Ni4": 0.034, "Ni5": 0.013}, "spins along a": {"La1": -0.003, "La2": -0.005, "Ni1": 0.003, "Ni2": 0.028, "Ni3": 0.022, "Ni4": 0.032, "Ni5": 0.012}}}, "measured": ["The measured direction of the moments is along c, at 4 K, by neutron diffraction, on a single crystal (Wilde et al., arXiv:2203.06341, 2022).", "A measured direction is that of the real order, which may not be the calculated one, and can change with temperature.", "Measured: saturation moment per atom 0.06778 μB (polycrystal, in a saturating field, 5 K, magnetisation to 9 T).", "Measured: saturation moment per atom 0.08556 μB (in a saturating field, 4.2 K, magnetisation extrapolated from high field)."], "ground_state": {"method": "r²SCAN", "program": "dft", "energy_above_hull_meV_per_atom": 0, "magnetic_order": "ferromagnetic", "kind_of_order_is_decided_in_this_method": false}, "notes_on_the_results": {"notes": ["Spin–orbit coupling is added to the collinear state by second variation. In r²SCAN the spin moments within atomic spheres are La1 −0.04, La2 −0.06, Ni1 0.06, Ni2 0.31, Ni3 0.28, Ni4 0.48, Ni5 0.17 μB.", "The easy axis is c. Spins at right angles to it, along a, cost 0.0076 meV per magnetic atom more, so K = 0.0322 MJ/m³, to within about 0.0045 from the k-points and how they are summed.", "In meV per magnetic atom, the energy along a less that along c is made of +0.0080 from spin–orbit coupling in second variation with smearing, −0.0004 from removing the smearing and +0.0000 from the dipolar fields between the atoms (without a sample's shape). Half the change in each element's spin–orbit energy is La +0.0039, Ni +0.0038. That splits what two elements cause together equally between them, and would add up to the first part if second order were exact.", "Orbital moments are means over a site's atoms, projected on orthogonalised (Löwdin) atomic orbitals, in second variation, and positive where parallel to the atom's spin.", "The anisotropy field 2|K|/M would be 0.67 T and the hardness 1.67, but no field, magnetic hardness or energy product is given as a value where μ₀M is under 0.2 T.", "The dipolar part is summed over the spin density of the run without spin–orbit coupling. It leaves out each atom's field on itself, taking an atom to be all the points that lie nearest to it. With touching spheres as the atoms, it would be +0.0001 meV per magnetic atom, in place of +0.0000.", "In its projected form, r²SCAN sees the spin density only along the direction that is being tested, so a tilt of the spins away from that direction has no exchange field. Symmetry lets the spins cant when they lie along some of these directions. The projected form leaves out the energy of that canting, which can exceed the whole anisotropy, and reverse its sign.", "The finest k-mesh has 1,024 points. The directions' energies are summed on it by tetrahedra, which have no smearing but converge more slowly with the k-mesh. The density, the spin and orbital moments and the elements' shares have a Gaussian smearing of 0.1 eV. The PAW data and the cutoff, of 528 eV, are the defaults of the DFT code.", "The remaining notes are on the crystal's structure and ground state.", "The magnetic order is undecided, since the lowest states are too close to rank with confidence."]}, "run_times": {"this_property": ["r²SCAN single point (36 atoms, 128 k-points, spin-polarised): 55 s on 16 vCPUs (Intel Xeon).", "NumPy and SciPy, dipolar sum over the spin density: 22 s on 16 vCPUs (Intel Xeon).", "r²SCAN single point with force-theorem magnetic anisotropy, continued from the converged state, 2 runs (36 atoms, 128 k-points, spin-polarised): 4.3 min and 9.8 min (1,024-point k-mesh for the non-self-consistent bands) on 16 vCPUs (Intel Xeon).", "Together these used 4.1 vCPU-hours."]}}